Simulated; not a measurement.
{"material": "AgTa₀.₅Nb₀.₅O₃/LaAl₀.₇₅Y₀.₂₅O₃ on LaAl₀.₇₅Y₀.₂₅O₃(001)", "family": "junctions of perovskite oxides", "design": {"substrate": "LaAl0.75Y0.25O3", "face": "001", "first": "AgTa0.5Nb0.5O3", "second": "LaAl0.75Y0.25O3"}, "junction": "AgTa₀.₅Nb₀.₅O₃/LaAl₀.₇₅Y₀.₂₅O₃ on LaAl₀.₇₅Y₀.₂₅O₃(001)", "structure": "perovskite", "substrate": "LaAl₀.₇₅Y₀.₂₅O₃", "face": "(001)", "method": {"program": "dft", "version": "0.2.0 for most permittivities and relaxations of superlattices", "settings": "PAW at 520 eV. Each layer is relaxed in r²SCAN as a strained bulk crystal. Its band edges are those of a dielectric-dependent hybrid, which is PBE0 with its share of exact exchange set once to the inverse of the layer's electronic permittivity in r²SCAN. r²SCAN adds the shifts from a finer k-mesh and from spin–orbit coupling. The potentials at the atoms of an r²SCAN superlattice line up the two layers, whose middles are held while the interfaces relax, and the barriers are the mean of its two interfaces'."}, "check_against_measurements": {"summary": "The barrier for holes was compared with five measured junctions (Schafranek et al., 2011; Treske et al., 2015; Baniecki et al., 2017; Kim et al., 2019; Hoffmann et al., 2026), which are too few for a verdict. Two of the five are photoemission values that their authors think 0.3 and 0.4 eV too small, and two more junctions were left out since laboratories disagree. Its mean error was 0.58 eV in a value, more than the measured values' mean size of 0.34 eV, and 0.43 eV in a change between two junctions, which beats predicting no change (0.73 eV) only through one of the five. Two barriers calculated as 1.1 eV were measured as 0.16 and 0.30 eV, and one calculated as −0.54 eV as 0.15 eV. HSE06, which hadn't been chosen beforehand, did better on the same five, with 0.37 eV in a value and 0.16 eV in a change. The barrier for electrons did worse than predicting no change, with a mean error of 1.2 eV on six junctions, whose values were derived from valence offsets and gaps, or from tunnelling fits that their authors call underestimates (Kim et al., 2017 and 2019; Cho et al., 2021). Alloys and the gaps are unchecked.", "properties": {"barrier for holes": {"bar": "missed, with too few cases, an error in a change of 0.43 eV, against a bar of 0.35 and 0.73 for predicting no change, and an error in a value of 0.58 eV, against a bar of 0.17", "least_change_taken_as_resolved": "0.75 eV"}}, "failed": {"barrier for electrons": "an error in a change of 0.83 eV, against a bar of 0.13 and 0.27 for predicting no change"}}, "warnings": "An alloy is one small ordered cell, the interfaces are undoped, and the atoms don't vibrate. Whether a layer could be grown, or would relax its strain, separate or take another structure, is untested. Each bulk layer keeps a centre of inversion, so a ferroelectric is calculated unpolarised. The superlattice's free planes can polarise. In five junctions with a titanate, barring their moves in the plane changed the r²SCAN line-up by up to 0.05 eV. Relaxed in the DFT code's r²SCAN, eleven alloys' lattice constants lay from 0.1% below to 0.8% above the interpolated ones, so an alloy's strains can be out by that much. Two B cations in equal amounts are in rock-salt order, whose gap may be far from a random alloy's. The layers share an AO plane at one interface and a BO₂ plane at the other, and the barriers are the mean of the two. Those planes leave no charge even where the cations' valences differ, so any electron gas is left out.", "definitions": "The barrier for electrons is the second layer's conduction edge less the first's, and that for holes is the first's valence edge less the second's. Of the four methods, the last is the result, and the only one that the check against measurements speaks of. The substrate only sets the lattice in the plane. Strain is positive under tension, against a lattice that in an alloy is interpolated linearly between calculated ones.", "barriers_from_the_first_layer_into_the_second_eV": {"r²SCAN": {"electrons": 2.649, "holes": 0.307}, "HSE06": {"electrons": 2.772, "holes": 0.252}, "dielectric-dependent hybrid": {"electrons": 2.961, "holes": 0.731}, "that hybrid with spin–orbit coupling": {"electrons": 2.972, "holes": 0.791}}, "calculated_alignment": "straddling (type I)", "layers": [{"material": "AgTa₀.₅Nb₀.₅O₃", "is_an_ordered_model_of_an_alloy": true, "strains_along_the_cell_vectors_in_the_plane_percent": [-0.58, -0.58], "principal_strains_in_the_plane_percent": [-0.58, -0.58], "strain_along_the_growth_percent": 0.53, "mean_bonds_A": {"Ta–O": 1.987, "Nb–O": 1.99}, "mean_B_O_B_angles_degrees": {"in the plane": 158.8, "across the plane": 164.1}, "electronic_permittivity_r2scan": 6.57, "share_of_exact_exchange": 0.152, "orbitals_of_the_edges_r2scan": {"valence": {"O 2p": 0.424, "Ag 4d": 0.575}, "conduction": {"Ta 5d": 0.41, "Nb 4d": 0.581}}, "gap_eV": {"r²SCAN": 1.775, "HSE06": 2.833, "dielectric-dependent hybrid": 2.703, "that hybrid with spin–orbit coupling": 2.631}, "structure_before_relaxing_A": {"symbols": ["O", "O", "O", "O", "O", "O", "O", "O", "O", "O", "O", "O", "Ta", "Nb", "Nb", "Ta", "Ag", "Ag", "Ag", "Ag"], "cell": [[5.522, 0.0, 0.0], [0.0, 5.522, 0.0], [0.0, 0.0, 7.88228]], "positions": [[1.24245, 1.51855, -0.197046], [4.00345, 1.24245, 0.197046], [1.51855, 4.27955, -0.197046], [4.27955, 4.00345, 0.197046], [0.276116, 0.0, 1.97057], [2.484884, 2.761, 1.97057], [1.24245, 1.51855, 4.138186], [4.00345, 1.24245, 3.744095], [1.51855, 4.27955, 4.138186], [4.27955, 4.00345, 3.744095], [-0.276116, 0.0, 5.91171], [3.037116, 2.761, 5.91171], [0.0, 0.0, 0.0], [2.761, 2.761, 0.0], [0.0, 0.0, 3.94114], [2.761, 2.761, 3.94114], [2.761, 0.0, 1.97057], [0.0, 2.761, 1.97057], [2.761, 0.0, 5.91171], [0.0, 2.761, 5.91171]]}, "structure_after_relaxing_A": {"symbols": ["O", "O", "O", "O", "O", "O", "O", "O", "O", "O", "O", "O", "Ta", "Nb", "Nb", "Ta", "Ag", "Ag", "Ag", "Ag"], "cell": [[5.522, 0.0, 0.0], [0.0, 5.522, 0.0], [-0.001951, 0.0, 7.896614]], "positions": [[1.158426, 1.597214, 7.700795], [3.92297, 1.162815, 0.194965], [1.597079, 4.359185, 7.701649], [4.361623, 3.924786, 0.195819], [0.270911, 0.052497, 1.972109], [2.489114, 2.813497, 1.976198], [1.160994, 1.598185, 4.143272], [3.920401, 1.163786, 3.752488], [1.599648, 4.358214, 4.144127], [4.359055, 3.923815, 3.753342], [5.249138, -0.052497, 5.924505], [3.030935, 2.708503, 5.920416], [0.0, -0.0, -0.0], [2.761, 2.761, 0.0], [-0.000976, -0.0, 3.948307], [2.760024, 2.761, 3.948307], [2.759217, -0.0487, 1.973429], [0.000808, 2.7123, 1.974879], [2.760832, 0.0487, 5.923186], [-0.002759, 2.8097, 5.921736]]}}, {"material": "LaAl₀.₇₅Y₀.₂₅O₃", "is_an_ordered_model_of_an_alloy": true, "strains_along_the_cell_vectors_in_the_plane_percent": [0.0, 0.0], "principal_strains_in_the_plane_percent": [0.0, 0.0], "strain_along_the_growth_percent": 0.96, "mean_bonds_A": {"Al–O": 1.936, "Y–O": 2.175}, "mean_B_O_B_angles_degrees": {"in the plane": 158.1, "across the plane": 160.3}, "electronic_permittivity_r2scan": 4.4, "share_of_exact_exchange": 0.227, "orbitals_of_the_edges_r2scan": {"valence": {"O 2p": 0.948, "Y 4p": 0.006, "La 5p": 0.011, "La 5d": 0.017, "La 4f": 0.015}, "conduction": {"O 2s": 0.031, "O 2p": 0.056, "Y 4d": 0.008, "La 5d": 0.562, "La 4f": 0.343}}, "gap_eV": {"r²SCAN": 4.732, "HSE06": 5.857, "dielectric-dependent hybrid": 6.394, "that hybrid with spin–orbit coupling": 6.394}, "structure_before_relaxing_A": {"symbols": ["O", "O", "O", "O", "O", "O", "O", "O", "O", "O", "O", "O", "Al", "Al", "Al", "Y", "La", "La", "La", "La"], "cell": [[5.522, 0.0, 0.0], [0.0, 5.522, 0.0], [0.0, 0.0, 7.809]], "positions": [[1.24245, 1.51855, -0.195232], [4.00345, 1.24245, 0.195232], [1.51855, 4.27955, -0.195232], [4.27955, 4.00345, 0.195232], [0.27609, 0.0, 1.95225], [2.48491, 2.761, 1.95225], [1.24245, 1.51855, 4.099732], [4.00345, 1.24245, 3.709268], [1.51855, 4.27955, 4.099732], [4.27955, 4.00345, 3.709268], [-0.27609, 0.0, 5.85675], [3.03709, 2.761, 5.85675], [0.0, 0.0, 0.0], [2.761, 2.761, 0.0], [0.0, 0.0, 3.9045], [2.761, 2.761, 3.9045], [2.761, 0.0, 1.95225], [0.0, 2.761, 1.95225], [2.761, 0.0, 5.85675], [0.0, 2.761, 5.85675]]}, "structure_after_relaxing_A": {"symbols": ["O", "O", "O", "O", "O", "O", "O", "O", "O", "O", "O", "O", "Al", "Al", "Al", "Y", "La", "La", "La", "La"], "cell": [[5.522, 0.0, 0.0], [0.0, 5.522, 0.0], [-0.009253, 0.070993, 7.883595]], "positions": [[1.378184, 1.429634, 7.624519], [4.161838, 1.384603, 0.217085], [1.35091, 4.208391, 7.666509], [4.134563, 4.16336, 0.259075], [0.347309, 0.085542, 1.904316], [2.434323, 2.75848, 1.794451], [0.936857, 1.627287, 4.188919], [3.943861, 0.99094, 3.681636], [1.568886, 4.602054, 4.201958], [4.57589, 3.965706, 3.694675], [5.165438, -0.014548, 5.979279], [3.078424, 2.834513, 6.089143], [-0.0, -0.0, 0.0], [2.761, 2.761, 0.0], [-0.004626, 0.035497, 3.941797], [2.756374, 2.796497, 3.941797], [2.764251, -0.026788, 1.867159], [-0.008764, 2.688534, 1.879431], [2.748496, 0.097782, 6.016436], [-0.000489, 2.904459, 6.004164]]}}], "superlattice": {"thicknesses_A": {"AgTa₀.₅Nb₀.₅O₃": 21.7, "LaAl₀.₇₅Y₀.₂₅O₃": 25.6}, "atoms_held": [1, 3, 6, 8, 11, 14, 17, 20, 23, 26, 29, 31, 34, 36, 39, 42, 45, 48, 51, 53, 56, 59, 63, 66, 70, 73, 76, 79, 82, 85, 89, 92, 95, 98, 102, 105, 108, 111, 115, 118], "structure_before_relaxing_A": {"symbols": ["O", "O", "O", "O", "O", "O", "O", "O", "O", "O", "O", "O", "O", "O", "O", "O", "O", "O", "O", "O", "O", "O", "O", "O", "O", "O", "O", "O", "O", "O", "O", "O", "O", "Ta", "Ta", "Ta", "Nb", "Nb", "Nb", "Nb", "Nb", "Ta", "Ta", "Ta", "Ag", "Ag", "Ag", "Ag", "Ag", "Ag", "Ag", "Ag", "Ag", "Ag", "Ag", "O", "O", "O", "O", "O", "O", "O", "O", "O", "O", "O", "O", "O", "O", "O", "O", "O", "O", "O", "O", "O", "O", "O", "O", "O", "O", "O", "O", "O", "O", "O", "O", "O", "O", "O", "O", "O", "O", "O", "Al", "Al", "Al", "Al", "Al", "Al", "Al", "Al", "Al", "Al", "Y", "Y", "Y", "La", "La", "La", "La", "La", "La", "La", "La", "La", "La", "La", "La", "La"], "cell": [[5.522, 0.0, 0.0], [0.0, 5.522, 0.0], [-0.035438, 0.230727, 47.337372]], "positions": [[1.12494, 1.827941, 47.141553], [1.158426, 1.597214, 7.700795], [1.156475, 1.597214, 15.597409], [3.921019, 1.162815, 8.091579], [3.919068, 1.162815, 15.988193], [1.563593, 4.589912, 47.142407], [1.597079, 4.359185, 7.701649], [1.595128, 4.359185, 15.598263], [4.359672, 3.924786, 8.092433], [4.357721, 3.924786, 15.989047], [0.270911, 0.052497, 1.972109], [0.26896, 0.052497, 9.868723], [0.267009, 5.574497, 17.765337], [2.489114, 2.813497, 1.976198], [2.487163, 2.813497, 9.872812], [2.485212, 2.813497, 17.769426], [1.160994, 1.598185, 4.143272], [1.159043, 1.598185, 12.039886], [1.157092, 1.598185, 19.9365], [3.920401, 1.163786, 3.752488], [3.91845, 1.163786, 11.649102], [3.916499, 1.163786, 19.545716], [1.599648, 4.358214, 4.144127], [1.597697, 4.358214, 12.040741], [1.595746, 4.358214, 19.937355], [4.359055, 3.923815, 3.753342], [4.357104, 3.923815, 11.649956], [4.355153, 3.923815, 19.54657], [5.249138, 5.469503, 5.924505], [5.247187, 5.469503, 13.821119], [3.030935, 2.708503, 5.920416], [3.028984, 2.708503, 13.81703], [3.027033, 2.708503, 21.713644], [0.0, -0.0, -0.0], [-0.001951, 5.522, 7.896614], [-0.003902, 5.522, 15.793228], [2.759049, 2.761, 7.896614], [2.757098, 2.761, 15.793228], [-0.000976, 5.522, 3.948307], [-0.002927, 5.522, 11.844921], [-0.004878, 5.522, 19.741535], [2.760024, 2.761, 3.948307], [2.758073, 2.761, 11.844921], [2.756122, 2.761, 19.741535], [2.759217, 5.4733, 1.973429], [2.757266, 5.4733, 9.870043], [2.755315, 5.4733, 17.766657], [0.000808, 2.7123, 1.974879], [-0.001143, 2.7123, 9.871493], [-0.003094, 2.7123, 17.768107], [2.760832, 0.0487, 5.923186], [2.758881, 5.5707, 13.8198], [-0.002759, 2.8097, 5.921736], [-0.00471, 2.8097, 13.81835], [-0.006661, 2.8097, 21.714964], [1.379758, 1.376389, 23.427512], [1.370505, 1.447382, 31.311107], [1.361252, 1.518375, 39.194702], [4.154159, 1.402351, 23.903673], [4.144906, 1.473344, 31.787268], [4.135653, 1.544337, 39.670863], [4.161838, 1.384603, 0.217085], [1.352484, 4.155146, 23.469502], [1.343231, 4.226139, 31.353097], [1.333978, 4.297132, 39.236692], [4.126884, 4.181108, 23.945663], [4.117631, 4.252101, 31.829258], [4.108378, 4.323094, 39.712853], [4.134563, 4.16336, 0.259075], [0.33963, 5.62529, 25.590904], [0.330377, 0.174283, 33.474499], [0.321124, 0.245276, 41.358094], [2.426644, 2.776228, 25.481039], [2.417391, 2.847221, 33.364634], [2.408138, 2.918214, 41.248229], [0.929178, 1.645035, 27.875507], [0.919925, 1.716028, 35.759102], [0.910672, 1.787021, 43.642697], [3.936182, 1.008688, 27.368224], [3.926929, 1.079681, 35.251819], [3.917676, 1.150674, 43.135414], [1.561207, 4.619802, 27.888546], [1.551954, 4.690795, 35.772141], [1.542701, 4.761788, 43.655736], [4.568211, 3.983454, 27.381263], [4.558958, 4.054447, 35.264858], [4.549705, 4.12544, 43.148453], [5.167012, 5.454207, 21.782272], [5.157759, 5.5252, 29.665867], [5.148506, 5.596193, 37.549462], [5.139253, 5.667186, 45.433057], [3.070745, 2.852261, 29.775731], [3.061492, 2.923254, 37.659326], [3.052239, 2.994247, 45.542921], [-0.007679, 5.539748, 23.686588], [-0.016932, 5.610741, 31.570183], [-0.026185, 5.681734, 39.453778], [2.753321, 2.778748, 23.686588], [2.744068, 2.849741, 31.570183], [2.734815, 2.920734, 39.453778], [2.761, 2.761, 0.0], [-0.012305, 5.575245, 27.628385], [-0.021558, 5.646238, 35.51198], [-0.030811, 5.717231, 43.395575], [2.748695, 2.814245, 27.628385], [2.739442, 2.885238, 35.51198], [2.730189, 2.956231, 43.395575], [2.756572, 5.51296, 25.553747], [2.747319, 5.583953, 33.437342], [2.738066, 5.654946, 41.320937], [-0.016443, 2.706282, 25.566019], [5.496304, 2.777275, 33.449614], [5.487051, 2.848268, 41.333209], [2.75007, 5.566537, 21.819429], [2.740817, 5.63753, 29.703024], [2.731564, 0.186523, 37.586619], [2.722311, 0.257516, 45.470214], [-0.008168, 2.922207, 29.690752], [-0.017421, 2.9932, 37.574347], [-0.026674, 3.064193, 45.457942]]}, "structure_after_relaxing_A": {"symbols": ["O", "O", "O", "O", "O", "O", "O", "O", "O", "O", "O", "O", "O", "O", "O", "O", "O", "O", "O", "O", "O", "O", "O", "O", "O", "O", "O", "O", "O", "O", "O", "O", "O", "Ta", "Ta", "Ta", "Nb", "Nb", "Nb", "Nb", "Nb", "Ta", "Ta", "Ta", "Ag", "Ag", "Ag", "Ag", "Ag", "Ag", "Ag", "Ag", "Ag", "Ag", "Ag", "O", "O", "O", "O", "O", "O", "O", "O", "O", "O", "O", "O", "O", "O", "O", "O", "O", "O", "O", "O", "O", "O", "O", "O", "O", "O", "O", "O", "O", "O", "O", "O", "O", "O", "O", "O", "O", "O", "O", "Al", "Al", "Al", "Al", "Al", "Al", "Al", "Al", "Al", "Al", "Y", "Y", "Y", "La", "La", "La", "La", "La", "La", "La", "La", "La", "La", "La", "La", "La"], "cell": [[5.522, 0.0, 0.0], [0.0, 5.522, 0.0], [-0.035438, 0.230727, 47.337372]], "positions": [[1.385663, 1.625364, 47.044096], [1.158426, 1.597214, 7.700795], [1.139447, 1.616672, 15.589675], [3.921019, 1.162815, 8.091579], [3.91493, 1.167921, 15.971878], [1.314158, 4.3617, 47.068334], [1.597079, 4.359185, 7.701649], [1.610701, 4.379453, 15.642118], [4.359672, 3.924786, 8.092433], [4.354931, 3.929749, 16.016726], [0.35347, 0.029555, 2.01698], [0.26896, 0.052497, 9.868723], [0.229604, 5.65765, 17.780965], [2.465797, 2.778339, 1.952446], [2.487163, 2.813497, 9.872812], [2.493784, 2.759168, 17.793214], [1.175153, 1.571794, 4.168675], [1.159043, 1.598185, 12.039886], [1.210622, 1.563052, 20.042593], [3.932143, 1.150348, 3.740015], [3.91845, 1.163786, 11.649102], [3.852323, 1.082939, 19.707408], [1.590121, 4.33917, 4.167265], [1.597697, 4.358214, 12.040741], [1.659809, 4.396698, 19.932126], [4.374562, 3.914798, 3.722621], [4.357104, 3.923815, 11.649956], [4.402395, 3.89218, 19.547167], [5.220646, 5.450269, 5.939323], [5.247187, 5.469503, 13.821119], [3.029833, 2.698821, 5.92059], [3.028984, 2.708503, 13.81703], [3.006833, 2.829477, 21.719591], [-0.023434, 0.045063, 0.153576], [-0.001951, 5.522, 7.896614], [0.001522, 5.446118, 15.804664], [2.759049, 2.761, 7.896614], [2.736461, 2.676068, 15.787927], [-0.013281, 5.606229, 4.023468], [-0.002927, 5.522, 11.844921], [0.014327, 5.577224, 19.793614], [2.771491, 2.845293, 3.866405], [2.758073, 2.761, 11.844921], [2.80472, 2.809009, 19.761466], [2.784107, 5.526377, 1.940491], [2.757266, 5.4733, 9.870043], [2.765128, 5.459938, 17.75926], [0.0259, 2.788948, 1.924848], [-0.001143, 2.7123, 9.871493], [0.017575, 2.704298, 17.79163], [2.722214, 0.088614, 5.923808], [2.758881, 5.5707, 13.8198], [-0.013723, 2.822007, 5.918738], [-0.00471, 2.8097, 13.81835], [0.002743, 2.797716, 21.965294], [1.432669, 1.341182, 23.45113], [1.370505, 1.447382, 31.311107], [1.365587, 1.516261, 39.207116], [4.123569, 1.377177, 23.797183], [4.144906, 1.473344, 31.787268], [4.142493, 1.55635, 39.672823], [4.195629, 1.503324, 0.143739], [1.385586, 4.18712, 23.537524], [1.343231, 4.226139, 31.353097], [1.327085, 4.29661, 39.247329], [4.087559, 4.231652, 23.866488], [4.117631, 4.252101, 31.829258], [4.102016, 4.336156, 39.713913], [4.049508, 4.243976, 0.179274], [0.282652, 5.66644, 25.571115], [0.330377, 0.174283, 33.474499], [0.309443, 0.24841, 41.363339], [2.482214, 2.748327, 25.445155], [2.417391, 2.847221, 33.364634], [2.413715, 2.926291, 41.253653], [0.925075, 1.649935, 27.84752], [0.919925, 1.716028, 35.759102], [0.900633, 1.808034, 43.622468], [3.905185, 0.984779, 27.418447], [3.926929, 1.079681, 35.251819], [3.912873, 1.160963, 43.139815], [1.562223, 4.628824, 27.847917], [1.551954, 4.690795, 35.772141], [1.549362, 4.787873, 43.639216], [4.58355, 3.971527, 27.324218], [4.558958, 4.054447, 35.264858], [4.55255, 4.136748, 43.157432], [5.304395, 5.446472, 21.713513], [5.164959, 5.510238, 29.660041], [5.148506, 5.596193, 37.549462], [5.166137, 5.710042, 45.406907], [3.067433, 2.862851, 29.764184], [3.061492, 2.923254, 37.659326], [3.033517, 3.029735, 45.561776], [0.016674, 5.537064, 23.686484], [-0.016932, 5.610741, 31.570183], [-0.028608, 5.68809, 39.449249], [2.742021, 2.79139, 23.618083], [2.744068, 2.849741, 31.570183], [2.735502, 2.926605, 39.455542], [2.756024, 2.801294, 0.104815], [-0.02162, 5.580592, 27.6058], [-0.021558, 5.646238, 35.51198], [-0.023653, 5.732246, 43.343574], [2.753203, 2.819879, 27.600848], [2.739442, 2.885238, 35.51198], [2.727613, 2.96954, 43.408811], [2.749184, 5.534225, 25.566326], [2.747319, 5.583953, 33.437342], [2.738032, 5.66982, 41.317436], [-0.005982, 2.73573, 25.448268], [5.496304, 2.777275, 33.449614], [5.489991, 2.868464, 41.326876], [2.77317, 5.565398, 21.969717], [2.739132, 5.642212, 29.68448], [2.731564, 0.186523, 37.586619], [2.720519, 0.260723, 45.467246], [-0.004759, 2.923601, 29.664727], [-0.017421, 2.9932, 37.574347], [-0.048099, 3.06176, 45.44846]]}}, "run_times": ["r²SCAN relaxation of a strained layer in the DFT code, 4 runs (20 atoms): 55 to 78 s each on 16 vCPUs (Intel Xeon).", "r²SCAN bands and permittivity of a strained layer in the DFT code, 2 runs (20 atoms): 154 to 164 s each on 16 vCPUs (Intel Xeon).", "r²SCAN, HSE06, dielectric-dependent hybrid and spin–orbit levels of a strained layer in the DFT code, 2 runs (20 atoms): 201 to 251 s each on 16 vCPUs (AMD EPYC, Intel Xeon).", "r²SCAN relaxation of the superlattice (120 atoms): 433 s on 16 vCPUs (Intel Xeon)."]}